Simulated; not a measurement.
{"formula": "Li7N2Br", "space_group": "Cmmm", "property": "relaxed structure and formation energy", "method": {"name": "r²SCAN", "program": "dft", "known_error": "On compounds other than oxides and halides in our tests, it missed measured formation enthalpies by 0.06 eV per atom and volumes by 1.6% on average. Its competing phases and elements may have used any of our builds. Put on one zero, their energies agreed within 0.13 meV per atom in nine of ten, but about one magnetic run in fifty ended in another state."}, "notes": ["A learned potential took the relaxation's first steps, and DFT finished it. No distortion of lower symmetry was looked for, except any that an order of spins or orbitals brings, so the crystal may be unstable against one.", "The hull is built from a list of measured and predicted phases of these elements, in the same method. Most of those were relaxed by a learned potential and then loosely by DFT, which in a few left the potential's cell as it was.", "A label such as Li1 counts that element's sites, in the structure's order.", "The formation energy is relative to bcc Li, N₂ molecules and solid Br₂.", "Our list of phases has no other structure of this formula, so none was compared.", "The gap in r²SCAN is typically 20 to 30% too narrow, by our tests."], "structure": {"cell": {"a": 6.413, "b": 10.597, "c": 3.849}, "sites": [["Li", "2a", 0, 0, 0], ["Li", "4j", 0, 0.1876, 0.5], ["Li", "8p", 0.1911, 0.3423, 0], ["N", "4i", 0, 0.1863, 0], ["Br", "2c", 0.5, 0, 0.5]], "relaxed_in": "r²SCAN", "before_relaxation": {"source": "a calculated one from the Alexandria database", "space_group": "Cmmm", "cell": {"a": 6.494, "b": 10.665, "c": 3.881}, "sites": [["Li", "2a", 0, 0, 0], ["Li", "4j", 0, 0.188, 0.5], ["Li", "8p", 0.1908, 0.3435, 0], ["N", "4i", 0, 0.1866, 0], ["Br", "2c", 0.5, 0, 0.5]]}}, "values": {"formation_energy_eV_per_atom": -0.714, "energy_above_hull_meV_per_atom": 4, "cohesive_energy_eV_per_atom": 2.91, "band_gap_eV": 2.13, "gap_is_direct": false, "least_direct_gap_eV": 2.42, "density_g_per_cm3": 1.99, "volume_Å3_per_atom": 13.08, "magnetic_order": "none", "dimensions_of_bonding": 3, "is_polar": false, "nearest_neighbours_Å": {"Li–N": 1.92, "Li–Br": 2.83}, "neighbours": {"Li1": "2 N at 1.97 Å (180° apart)", "Li2": "2 N at 1.92 Å (179° apart), 10 Li (2 at 2.77, 4 at 2.78 and 4 at 2.81 Å) and 1 Br at 3.31 Å [2 more Br at 3.77 Å]", "Li3": "2 N at 2.00 and 2.06 Å, 7 Li (1 at 2.10 and 6 at 2.45 to 2.81 Å) and 2 Br at 2.83 Å", "N": "7 Li at 1.92 to 2.06 Å [NLi₇ pentagonal bipyramid]", "Br": "10 Li (8 at 2.83 and 2 at 3.31 Å)"}, "lowest_mixture_of_other_formulas": [{"formula": "Li10N3Br", "space_group": "P-6m2", "share_of_atoms": 0.84, "formation_energy_eV_per_atom": -0.642, "structure_is_from": "the Materials Project"}, {"formula": "Li5NBr2", "space_group": "Immm", "share_of_atoms": 0.16, "formation_energy_eV_per_atom": -1.119, "structure_is_from": "the Materials Project"}], "energy_above_that_mixture_meV_per_atom": 4}, "notes_on_the_results": {"notes": ["Through its 2 N, Li1 shares corners with 12 Li (Li–N–Li 81 to 143°). Through its 2 N and 1 Br, Li2 shares edges with 4 Li, and corners with 13 Li (Li–N/Br–Li 90 to 180°). Through its 2 N and 2 Br, Li3 shares a face with 1 Li, edges with 5 Li, and corners with 17 Li (Li–N/Br–Li 81 to 180°).", "The relaxed crystal is itself among the listed phases, one from Alexandria.", "No moments survive from a start with parallel spins.", "The band gap is indirect, from the zone-boundary point k = (0, 1, 0.5) to Γ. The least direct gap lies at Γ. Here k is in the reciprocal axes of the conventional cell."]}, "run_times": {"relaxation_and_ground_state": ["The learned potential PET-MAD, first guess at the structure, which DFT may not use (10 atoms): 8 s on 4 vCPUs (AMD EPYC).", "r²SCAN single point, 2 runs (10 atoms): 8 s (72 k-points, spin-polarised) and 9 s (288 k-points) on 4 vCPUs (AMD EPYC).", "r²SCAN relaxation (10 atoms, 72 k-points, 6 steps): 10 s on 4 vCPUs (AMD EPYC).", "r²SCAN single point with band energies, 2 runs (10 atoms, 72 k-points): 6 s (bands at 12 k-points) and 11 s (bands at 86 k-points) on 4 vCPUs (AMD EPYC).", "Together these used 3.5 vCPU-minutes."]}}